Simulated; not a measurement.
{"formula": "Hf3Ni2CuZn3", "space_group": "P-62m", "property": "Bader charges", "method": {"name": "r²SCAN, with Bader's analysis of the density", "program": "our DFT code", "known_error": "In our tests on over 100 crystals, our DFT code's and VASP's mean charges of an element differed by 0.01 e in the median, and by about 0.3 e at most, in perchlorates, where our DFT code's match a calculation with all the electrons."}, "notes": ["A Bader charge is not an oxidation state: in a salt it's usually smaller, and in an alloy it also counts how the atoms share the space.", "Our own script averages the atoms' charges, and gives any maximum of the density on a bond between two like atoms of a non-metal or metalloid to those atoms.", "Electrons between the atoms, as in an electride, count as an atom's unless the density has a maximum there.", "The values leave out spin–orbit coupling."], "structure": {"cell": {"a": 6.865, "c": 3.352}, "sites": [["Hf", "3f", 0.4126, 0, 0], ["Ni", "2d", "1/3", "2/3", 0.5], ["Cu", "1a", 0, 0, 0], ["Zn", "3g", 0.7404, 0, 0.5]], "relaxed_in": "r²SCAN", "starting_structure": "a calculated one from the Open Quantum Materials Database"}, "values": {"mean_charges_e": {"Hf": 1.59, "Ni": -1.43, "Cu": -0.72, "Zn": -0.4}, "mean_basin_volumes_Å3": {"Hf": 14.0, "Ni": 17.1, "Cu": 14.9, "Zn": 15.2}}, "ground_state": {"method": "r²SCAN", "program": "our DFT code", "energy_above_hull_meV_per_atom": 0, "magnetic_order": "none"}, "run_times": {"this_property": ["Our DFT code, r²SCAN single point with Bader charges (9 atoms, 735 k-points): 43 s on 4 vCPUs (AMD EPYC)."]}}